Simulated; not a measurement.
{"formula": "Ba2ZrVO6", "space_group": "I4/mmm", "property": "lattice thermal conductivity", "of": {"temperature_K": 300}, "method": {"name": "the phonons' Boltzmann equation with three-phonon, four-phonon and isotope scattering but none by spins, and wave-like tunnelling between branches, on forces from r²SCAN+U", "program": "The DFT code, phono3py 4.13 and FourPhonon 1.3, with our own scripts for the force constants", "known_error": "Our test against measurement left out runs that failed such a check."}, "notes": ["The crystal is taken as perfectly ordered, and any mixing of its elements on one kind of site, as in a solid solution, would usually lower the conductivity, and greatly if their masses differ widely.", "Wavevectors q are in the reciprocal axes of the conventional cell.", "The remaining notes are on the crystal's structure and ground state.", "r²SCAN+U can choose the wrong magnetic order, or give one to a crystal that really has none.", "A U can give moments to a compound with one d electron that really has none, as it does the metal SrVO₃, and VO₂, whose ions really pair."], "caution": "Some of these results are doubtful; see the notes after them.", "structure": {"cell": {"a": 5.806, "c": 8.027}, "sites": [["Ba", "4d", 0, 0.5, 0.25], ["Zr", "2a", 0, 0, 0], ["V", "2b", 0, 0, 0.5], ["O", "4e", 0, 0, 0.2663], ["O", "8h", 0.2547, 0.2547, 0]], "relaxed_in": "r²SCAN+U (U = 1 eV on V)", "starting_structure": "a calculated one from the Alexandria database"}, "values": {"conductivity_W_per_m_K": null}, "ground_state": {"method": "r²SCAN+U", "program": "dft", "energy_above_hull_meV_per_atom": 38, "magnetic_order": "antiferromagnetic"}, "notes_on_the_results": {"notes": ["The conductivity isn't settled, since the fitted force constants miss the cubic forces by 27.4%, where the limit is 25%. That is a failure of the fit, which in a magnet or a metal can come of the electrons changing their state as the atoms move.", "The solution itself came to 6.13 W/(m K), as a mean over directions. That and the figures below may be far off, and count as no values. The force constants were fitted to the forces in 44 randomly displaced supercells, with Born charges found by perturbation theory with PBEsol+U, on the crystal as relaxed in that, with a U of 2.4 eV on V.", "By direction, the solution came to 5.79 W/(m K) in the plane of a and b, and 6.80 along c.", "The forces are those of the antiferromagnetic state that was calculated, at 0 K. Its spins or orbitals then have less symmetry than the crystal, so the fit averages the force constants over their domains, and misses the harmonic forces by 6.1%. Heat that the spins carry is left out, and so is their scattering of phonons. That scattering would lower the lattice's part, above all where the spins are disordered. In our test at 300 K, MnF₂, MnO and MnTe, and NiO and Fe₂O₃ with a U, came out at 0.7 to 1.4 times their measured conductivities, but Cr₂O₃ at 3.4 times.", "The heat capacity is 2.53 MJ/(m³ K). In displacements as large as classical thermal motion's, the cubic forces are 15% of the harmonic ones. The strongest bonds set that figure, which says little of a loosely held atom. Over all the modes, most of which carry little heat, the phonons' widths are on average 2.7% of their frequencies. Four-phonon collisions make 7% of the scattering of those that carry the heat.", "Half of the heat is carried by phonons below 86 cm⁻¹, and nine tenths below 254, in a spectrum that reaches 774. Half is carried by free paths of over 11 nm, in modes that hold 2.2% of the heat capacity. Half is carried by phonons that are faster than 3.3 km/s, and half by those that live longer than 4.6 ps. These medians follow whichever modes still carry the heat, so more scattering can raise them.", "By frequency, in steps of 50 cm⁻¹ from zero, the shares of the heat are 26, 29, 5, 21, 9, 4 and 2%, with 5% above 350. By branch, counted from the lowest at each wavevector, the first 6 carry 14, 24, 17, 1, 1 and 1%, and the other 24 together 41%.", "These are the 8 modes with the largest shares of the heat on this mesh of 810 wavevectors, each with its number of equivalent wavevectors, its frequency, speed and lifetime, and their joint share: branch 3 at q = (1/9, 0, 1/5), ×8, 70 cm⁻¹, 5.8 km/s, 13 ps, 4.0%; branch 3 at q = (1/9, 0, 0), ×4, 42 cm⁻¹, 6.3 km/s, 23 ps, 3.9%; branch 2 at q = (1/9, 0, 0), ×4, 25 cm⁻¹, 3.8 km/s, 59 ps, 3.6%; branch 2 at q = (1/9, 1/9, 0), ×4, 36 cm⁻¹, 3.8 km/s, 60 ps, 3.3%; branch 2 at q = (1/9, 1/9, 1/5), ×8, 47 cm⁻¹, 3.4 km/s, 32 ps, 2.9%; branch 3 at q = (1/9, 1/9, 1/5), ×8, 79 cm⁻¹, 5.3 km/s, 11 ps, 2.4%; branch 2 at q = (1/9, 0, 1/5), ×8, 39 cm⁻¹, 3.4 km/s, 21 ps, 2.3%; branch 2 at q = (0, 0, 1/5), ×2, 32 cm⁻¹, 3.6 km/s, 50 ps, 2.0%. The modes nearest Γ also stand for the longer waves that the mesh misses, so their shares, and those of the lowest frequencies, depend on the mesh.", "It would be 7% higher without four-phonon scattering, 1% higher with one isotope of each element, and the same by relaxation times, which treat every collision as resisting the flow. Tunnelling between modes gives 9% of it, or 0.57 W/(m K), which is left out of the shares of the heat above. Our own correction for the longest sound waves, which phono3py's mesh samples poorly, gives 11% of the conductivity. In grains of 100 nm, whose walls scatter every phonon, it is 4.71 W/(m K), or 77% as much. That includes 0.57 W/(m K) of tunnelling, which was calculated again with the walls' scattering added to the modes' widths. Of the heat in those grains, tunnelling aside, half is carried below 158 cm⁻¹ and nine tenths below 292, and the lowest three branches carry 43%. With tunnelling, the conductivity within such a grain is 4.39 W/(m K) along a, 4.39 along b and 5.35 along c. Tunnelling isn't calculated again for the mean values without four-phonon scattering and with one isotope of each element, but is held at 0.57 W/(m K).", "By the fitted force constants, the lowest optical mode at Γ is 124 cm⁻¹, moving the atoms mostly perpendicular to c, with 100% of its kinetic energy on Ba; and the lowest mode of the waves that double the cell, at q = (1/2, 0, 1/2), is 93 cm⁻¹, moving the atoms mostly perpendicular to c, with 85% of its kinetic energy on Ba and 12% on Zr. A mode can be low because its atoms are heavy, so these shares needn't show which atom is held most loosely.", "A separate calculation of its harmonic spectrum, by frozen waves, found no imaginary mode at its own wavevectors.", "The remaining notes are on the crystal's structure and ground state.", "The lowest calculated mixture of competing phases rests on the fitted energy of V, with which that metal's compounds are usually off by 0.1 eV for each of its atoms, and seldom by over 0.3. Alloys and other metal-rich compounds of V are left out in r²SCAN+U, and one of them might lower the mixture."]}, "run_times": {"this_property": ["Drawing of randomly displaced supercells: 1 s on 4 vCPUs (AMD EPYC).", "r²SCAN+U single point, 48 runs (spin-polarised): from 32 s (60 atoms, 2×2×2 k-mesh) to 6.2 min (100 atoms, 12 k-points) on 16 vCPUs, summing to 1.7 h.", "PBEsol+U single point, 4 runs (20 atoms, 32 k-points, spin-polarised): from 8 s to 13 s on 4 vCPUs (AMD EPYC), summing to 42 s.", "PBEsol+U single point (20 atoms, 256 k-points, spin-polarised): 26 s on 16 vCPUs (Intel Xeon).", "PBEsol+U search for the lowest filling of the orbitals, 2 runs (20 atoms, 8 k-points, spin-polarised, light settings): 4 to 26 s each on 4 vCPUs (AMD EPYC).", "PBEsol+U relaxation, 2 runs (20 atoms, spin-polarised): 14 s (150 k-points, 2 steps) and 19 s (72 k-points, 8 steps) on 16 vCPUs (Intel Xeon).", "PBEsol+U single point with band energies, 3 runs (20 atoms, 150 k-points, spin-polarised): from 9 s (bands at 7 k-points) to 29 s (bands at 110 k-points) on 16 vCPUs, summing to 55 s.", "PBEsol+U DFPT permittivity and Born charges with their ground state (20 atoms, 150 k-points, further k-points of its own for the field's response, spin-polarised): 2.2 min on 16 vCPUs (AMD EPYC).", "phono3py and FourPhonon, phonon Boltzmann transport with three-phonon scattering and randomly sampled four-phonon processes, after a fit of force constants to given forces (10 atoms, 810 three-phonon q-points): 2.4 min on 16 vCPUs (AMD EPYC).", "Together these used 29 vCPU-hours."]}}